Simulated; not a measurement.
{"title": "H₂O(g) + C₂H₅* → OH* + C₂H₆(g), at a surface Ga atom on GaN(11-20)", "sort": "exchange with a surface group", "process": "epitaxy on GaN from the vapour, or its doping, pretreatment or contamination", "equation": "H₂O(g) + C₂H₅* → OH* + C₂H₆(g)", "surface": "GaN(11-20): the unreconstructed a-plane. It is clean but for the reacting site. The site is two bonded surface atoms (Ga and N), of which the first bears C₂H₅ and the second H. The step takes place at the first of those two atoms. In the equation, * marks a group on the surface.", "molecules": ["water"], "series": [{"series": "exchange with a surface group, as the reaction changes (crystal: GaN; face: (11-20); cover of the other sites: none; other atom's group: H; at a surface Ga atom)", "what_changes": "the reaction", "here": "H₂O(g) + C₂H₅* → OH* + C₂H₆(g)"}, {"series": "exchange with a surface group, as the face changes (reaction: H₂O(g) + C₂H₅* → OH* + C₂H₆(g); crystal: GaN; cover of the other sites: none; other atom's group: H; at a surface Ga atom)", "what_changes": "the face", "here": "(11-20)"}, {"series": "exchange with a surface group, as the crystal changes (reaction: H₂O(g) + C₂H₅* → OH* + C₂H₆(g); face: (11-20); cover of the other sites: none; other atom's group: H)", "what_changes": "the crystal", "here": "GaN, at a surface Ga atom"}], "method": {"slab": "The slab has 5 atomic layers, and was built at the bulk's r²SCAN+rVV10 lattice constants. Its lowest layer is held, as is the underside's ending of H. The top's reconstruction and cover were chosen, and weren't tested against others. For this record DFT relaxed all but the 32 held atoms of the slab's 104 (Ga₄₀C₂H₂₂N₄₀), in a periodic cell of 11.01 by 10.35 Å at 90° (1.14 nm²) that is 25 Å high.", "dft": "Plane-wave PAW DFT in our DFT code, with a cutoff of 540 eV (around which the plane waves fade out), a 2×2 mesh of k-points shifted from Γ by 0.5 and 0.5 of a step, Gaussian smearing of 0.02 eV and a dipole correction. Each gas is one molecule in a box, at the same cutoff. Structures were converged on r²SCAN+rVV10's own forces, to 0.03 eV/Å unless a doubt says otherwise, by our optimiser, in which a learned potential only chooses the next point. Each energy is then a single point with a search for lower electronic states, magnetic ones included. The values in HSE06-D3(BJ), rev-vdW-DF2, RPBE and ωB97M-V are such single points on r²SCAN+rVV10's structures, and not those methods' own minima or saddles. RPBE has no dispersion term, so can put a state that dispersion binds, as it does a large adsorbed molecule, far too high.", "search": "Paths were searched with the potential PET-MAD (PET-MAD-S 1.6, learned from r²SCAN without spin), with D3(BJ) added. From 3 choices of reacting atoms it relaxed 112 poses with the bonds half made, tried to climb from 16 of them to saddles, and drove the bonds from 10 other starts, and found 18 paths, repeats included. A first search, which drew the gas to the group's own site, gave a higher path. This one drew it to the bare atoms beside that site. 5 of the lowest paths were then tried in DFT. The record gives one that runs downhill from the gas if there is one, and otherwise the lowest, preferring those without side reactions. Each saddle has a negative curvature in DFT, and was followed down on both sides. A lower path, or another reaction altogether, may exist. Any barrier between the gas and the path's start wasn't searched for in DFT.", "zero_point_terms": "They are harmonic, from the vibrations of 19 atoms at and around the reacting bonds, with all the others held. Each is for r²SCAN+rVV10's own states, and needn't suit a method whose value is between others.", "warnings": "The optimiser's points go through the program's interface for dynamics, which can warn of a trajectory's energy whenever the search jumps to an unrelated structure. A real change of electronic state at a given structure shows against its single point, and is then listed as a doubt."}, "known_errors": ["This sort of step hasn't been checked against measurements. Where 17 of our saddles' energies from the gas were set against experiments, mostly for small molecules on silicon and metals, r²SCAN+rVV10 was off by 0.38 eV on average (70% of their mean size), and too low in 16. On the same structures the error was 0.30 eV (55%) in rev-vdW-DF2, 0.28 eV (51%) in RPBE.", "In 94 random steps of this kind, a second search with two to four times the tries found a path more than 0.1 eV lower, or one with no barrier, in 6, where barriers averaged 1.0 eV. Six slower ones hadn't ended, and neither search can find a mechanism that wasn't among its routes.", "On our structures, mostly of non-metals, VASP's single points repeated 133 of r²SCAN+rVV10's barriers to 0.008 eV on average (1% of their mean size), and 159 reaction energies to 0.012 eV (1%). A finer k-mesh moved such values by under 0.01 eV on average (under 1%), and by 0.17 eV at most.", "Energies are electronic ones, extrapolated to no smearing, with no zero-point, thermal or entropy terms and no spin–orbit coupling. They hold for this slab and coverage, and the slab's size wasn't varied for this case."], "doubts": ["Some of these results are doubtful; see the notes after them."], "reacting_bonds": {"site_and_mechanism": "the molecule's H atom bonds to the surface group's C atom, and the rest of the molecule stays on the surface", "bonds_to_form": ["H106–C98"], "bonds_to_break": ["O105–H106", "Ga10–C98"], "pairs_that_the_search_drew_together": ["O105–Ga6"]}, "outcome": "One saddle was found on the path. The path's largest rise is from the path's start to the products apart.", "values": [{"quantity": "barrier", "definition": "The energy of the saddle less that of the path's start.", "eV": {"r²SCAN+rVV10": 1.32, "HSE06-D3(BJ)": 1.39, "rev-vdW-DF2": 1.32, "RPBE": 1.4, "ωB97M-V": 1.52}, "agreement": "The slab's 4 methods with dispersion span 0.20 eV, or 15% of r²SCAN+rVV10's value.", "zero_point_term_to_add_eV": {"r²SCAN+rVV10": -0.16}}, {"quantity": "saddle's energy from the gas", "definition": "The energy of the saddle less that of the reactants apart. It's negative where the saddle lies below the gas's level.", "eV": {"r²SCAN+rVV10": -0.24, "HSE06-D3(BJ)": -0.1, "rev-vdW-DF2": -0.09, "RPBE": 0.45, "ωB97M-V": 0.03}, "agreement": "The slab's 4 methods with dispersion lie on both sides of zero, and span 0.27 eV, or 112% of r²SCAN+rVV10's value. RPBE, without dispersion, has the opposite sign to r²SCAN+rVV10.", "zero_point_term_to_add_eV": {"r²SCAN+rVV10": -0.03}}, {"quantity": "reverse barrier", "definition": "The energy of the saddle less that of the path's end.", "eV": {"r²SCAN+rVV10": 0.52, "HSE06-D3(BJ)": 0.51, "rev-vdW-DF2": 0.49, "RPBE": 0.65, "ωB97M-V": 0.68}, "agreement": "The slab's 4 methods with dispersion span 0.19 eV, or 37% of r²SCAN+rVV10's value.", "zero_point_term_to_add_eV": {"r²SCAN+rVV10": -0.12}}, {"quantity": "largest rise", "definition": "Each method's own largest rise from one state to a later one, between the reactants and the products, among the states that it calculated. In r²SCAN+rVV10 it's from the path's start to the products apart.", "eV": {"r²SCAN+rVV10": 1.35, "HSE06-D3(BJ)": 1.43, "rev-vdW-DF2": 1.32, "RPBE": 1.4, "ωB97M-V": 1.52}, "agreement": "The slab's 4 methods with dispersion span 0.20 eV, or 15% of r²SCAN+rVV10's value.", "zero_point_term_to_add_eV": {"r²SCAN+rVV10": -0.06}}, {"quantity": "adsorption energy", "definition": "The energy of the path's start less that of the reactants apart. It's negative where the gas binds, before it reacts. Only places near the reacting sites were searched.", "eV": {"r²SCAN+rVV10": -1.56, "HSE06-D3(BJ)": -1.48, "rev-vdW-DF2": -1.41, "RPBE": -0.95, "ωB97M-V": -1.49}, "agreement": "The slab's 4 methods with dispersion agree on the sign, and span 0.15 eV, or 10% of r²SCAN+rVV10's value. RPBE, without dispersion, has the same sign as r²SCAN+rVV10.", "zero_point_term_to_add_eV": {"r²SCAN+rVV10": 0.12}}, {"quantity": "reaction energy", "definition": "The energy of the products apart less that of the reactants apart. It's negative where the step releases energy. The surface after was relaxed from this path's end, and may not be in its lowest form.", "eV": {"r²SCAN+rVV10": -0.21, "HSE06-D3(BJ)": -0.05, "rev-vdW-DF2": -0.17, "RPBE": -0.38, "ωB97M-V": -0.09}, "agreement": "The slab's 4 methods with dispersion agree on the sign, and span 0.16 eV, or 76% of r²SCAN+rVV10's value. RPBE, without dispersion, has the same sign as r²SCAN+rVV10.", "zero_point_term_to_add_eV": {"r²SCAN+rVV10": 0.06}}, {"quantity": "reaction energy to the lowest product found", "definition": "The same equation's energy, to the lowest product of a separate search over sites and conformers, which a learned potential proposed and DFT relaxed. This case's series take this value. In it Ga5 is bonded to O105, N4, N19 and N7; Ga10 is bonded to N12, N24 and N7; O105 is bonded to H107 and Ga5.", "eV": {"r²SCAN+rVV10": -0.97, "HSE06-D3(BJ)": -0.85, "rev-vdW-DF2": -0.89, "RPBE": -1.06, "ωB97M-V": -0.89}, "agreement": "The slab's 4 methods with dispersion agree on the sign, and span 0.12 eV, or 12% of r²SCAN+rVV10's value. RPBE, without dispersion, has the same sign as r²SCAN+rVV10."}, {"quantity": "reaction energy before anything leaves", "definition": "The energy of the path's end less that of the reactants apart.", "eV": {"r²SCAN+rVV10": -0.76, "HSE06-D3(BJ)": -0.61, "rev-vdW-DF2": -0.58, "RPBE": -0.2, "ωB97M-V": -0.65}, "agreement": "The slab's 4 methods with dispersion agree on the sign, and span 0.18 eV, or 24% of r²SCAN+rVV10's value. RPBE, without dispersion, has the same sign as r²SCAN+rVV10.", "zero_point_term_to_add_eV": {"r²SCAN+rVV10": 0.09}}, {"quantity": "desorption energy of what leaves", "definition": "The energy of the products apart less that of the path's end. It includes the surface's relaxation afterwards, and no barrier to it was searched for.", "eV": {"r²SCAN+rVV10": 0.55, "HSE06-D3(BJ)": 0.56, "rev-vdW-DF2": 0.41, "RPBE": -0.18, "ωB97M-V": 0.57}, "agreement": "The slab's 4 methods with dispersion agree on the sign, and span 0.16 eV, or 29% of r²SCAN+rVV10's value. RPBE, without dispersion, has the opposite sign to r²SCAN+rVV10.", "zero_point_term_to_add_eV": {"r²SCAN+rVV10": -0.03}}], "rate_constants": {"about": "log₁₀ of rates in s⁻¹ over one saddle at one site, by harmonic transition-state theory. Each takes its method's energies, and r²SCAN+rVV10's quantum vibrations of the atoms that the zero-point terms cover, with those under 50 cm⁻¹ raised to that. The spread is that of the methods with dispersion. It isn't the whole error, since tunnelling, other paths, anharmonic motion and the other atoms' entropy are left out. None is given where a barrier is too low for the theory, or from a molecule that the method binds by under 3kT. They haven't been checked against measurements, and aren't rates of growth or etching.", "tables": [{"of": "From the gas over the saddle. It's for a free site and an ideal gas at 1 Torr, and holds while adsorbed molecules mostly desorb again. None is given where they would mostly fill the site.", "rates": [{"celsius": 700, "log10_per_second": {"r²SCAN+rVV10": 3.5, "HSE06-D3(BJ)": 2.8, "rev-vdW-DF2": 2.8, "RPBE": 0.0, "ωB97M-V": 2.2}, "spread_in_decades": 1.3}, {"celsius": 900, "log10_per_second": {"r²SCAN+rVV10": 3.4, "HSE06-D3(BJ)": 2.8, "rev-vdW-DF2": 2.7, "RPBE": 0.4, "ωB97M-V": 2.2}, "spread_in_decades": 1.2}, {"celsius": 1100, "log10_per_second": {"r²SCAN+rVV10": 3.3, "HSE06-D3(BJ)": 2.8, "rev-vdW-DF2": 2.7, "RPBE": 0.8, "ωB97M-V": 2.3}, "spread_in_decades": 1.0}]}, {"of": "From the path's start over the saddle. The molecule can desorb instead, so this doesn't rank gases by how readily they react.", "rates": [{"celsius": 700, "log10_per_second": {"r²SCAN+rVV10": 6.9, "HSE06-D3(BJ)": 6.6, "rev-vdW-DF2": 7.0, "RPBE": 6.5, "ωB97M-V": 5.9}, "spread_in_decades": 1.1}, {"celsius": 900, "log10_per_second": {"r²SCAN+rVV10": 8.0, "HSE06-D3(BJ)": 7.7, "rev-vdW-DF2": 8.0, "RPBE": 7.7, "ωB97M-V": 7.2}, "spread_in_decades": 0.8}, {"celsius": 1100, "log10_per_second": {"r²SCAN+rVV10": 8.8, "HSE06-D3(BJ)": 8.6, "rev-vdW-DF2": 8.8, "RPBE": 8.5, "ωB97M-V": 8.1}, "spread_in_decades": 0.7}]}, {"of": "Backwards from the path's end over the saddle. The molecule can desorb instead, so this doesn't rank gases by how readily they react.", "rates": [{"celsius": 700, "log10_per_second": {"r²SCAN+rVV10": 10.0, "HSE06-D3(BJ)": 10.0, "rev-vdW-DF2": 10.1, "RPBE": null, "ωB97M-V": 9.1}, "spread_in_decades": 1.0}, {"celsius": 900, "log10_per_second": {"r²SCAN+rVV10": 10.4, "HSE06-D3(BJ)": 10.4, "rev-vdW-DF2": 10.5, "RPBE": null, "ωB97M-V": 9.7}, "spread_in_decades": 0.8}, {"celsius": 1100, "log10_per_second": {"r²SCAN+rVV10": 10.6, "HSE06-D3(BJ)": 10.7, "rev-vdW-DF2": 10.7, "RPBE": null, "ωB97M-V": 10.0}, "spread_in_decades": 0.7}]}]}, "states": {"about": "All of these are r²SCAN+rVV10's, unless a key names another method. An atom's number is its place in the cell, and a bonded neighbour is any atom within about 1.3 times the sum of the covalent radii, which at a saddle can be a mere contact. Energies count from the surface before the step, with any arriving gas far away. An imaginary wavenumber is from DFT's curvature along a direction that the optimiser's model gave, so its size is a lower limit. Stiff vibrations are the harmonic ones above 1300 cm⁻¹, of the atoms around the reacting bonds alone. A slab's gap and edges are those of the whole thin slab at its k-points, surface states and underside included, so they aren't the material's own. Those points omit Γ, so they can overstate even the slab's gap, and serve only to compare states. Where a molecule has no bound empty level, its LUMO is a state of its box. The dipole is the whole cell's, and is positive where its positive end is on top.", "in_order": [{"state": "the surface before the step", "is": "a minimum", "lengths_Å": {"Ga10–C98": 1.97}, "bonded_neighbours_Å": {"Ga6": "N8 1.83, N3 1.85, N20 1.92", "Ga10": "N12 1.89, N24 2.01, N7 2.07, C98 1.97", "C98": "H104 1.09, H103 1.10, C99 1.53, Ga10 1.97"}, "bader_charges_e": {"Ga6": 1.56, "Ga10": 1.54, "C98": -0.33}, "gap_eV": {"r²SCAN+rVV10": 2.63, "HSE06-D3(BJ)": 3.48}, "band_edges_from_the_vacuum_eV": {"r²SCAN+rVV10": {"highest_filled": -5.61, "lowest_empty": -2.98}, "HSE06-D3(BJ)": {"highest_filled": -6.08, "lowest_empty": -2.6}}, "dipole_e_Å": 0.12}, {"state": "the arriving gas", "is": "a molecule of H₂O", "lengths_Å": {"O105–H106": 0.96}, "stiff_vibrations_per_cm": [1642, 3812, 3915], "bonded_neighbours_Å": {"O105": "H106 0.96, H107 0.96", "H106": "O105 0.96"}, "bader_charges_e": {"O105": -1.14, "H106": 0.57}, "homo_lumo_gap_eV": {"r²SCAN+rVV10": 7.22, "HSE06-D3(BJ)": 7.97}}, {"state": "the path's start", "is": "a minimum", "energy_eV": -1.56, "lengths_Å": {"H106–C98": 3.14, "O105–H106": 0.99, "Ga10–C98": 1.97, "O105–Ga6": 2.01}, "bonded_neighbours_Å": {"Ga6": "N8 1.86, N3 1.89, N20 1.98, O105 2.01", "Ga10": "N12 1.89, N24 2.01, N7 2.07, C98 1.97", "C98": "H103 1.09, H104 1.09, C99 1.53, Ga10 1.97", "O105": "H106 0.99, H107 1.01, Ga6 2.01", "H106": "O105 0.99"}, "bader_charges_e": {"Ga6": 1.71, "Ga10": 1.54, "C98": -0.35, "O105": -1.24, "H106": 0.62, "sum over the atoms from the gas": 0.0}, "gap_eV": {"r²SCAN+rVV10": 2.68, "HSE06-D3(BJ)": 3.53}, "dipole_e_Å": 0.14}, {"state": "the saddle", "is": "a saddle", "energy_eV": -0.24, "lengths_Å": {"H106–C98": 1.3, "O105–H106": 1.4, "Ga10–C98": 2.11, "O105–Ga6": 1.88}, "angles_deg": {"O105–H106–C98": 167, "Ga10–C98–H106": 135}, "imaginary_wavenumber_per_cm": 897, "bonded_neighbours_Å": {"Ga6": "N8 1.88, N3 1.90, N20 2.01, O105 1.88", "Ga10": "N12 1.87, N24 1.95, N7 2.02, C98 2.11", "C98": "H104 1.10, H103 1.11, H106 1.30, C99 1.52, Ga10 2.11", "O105": "H107 0.96, Ga6 1.88", "H106": "C98 1.30"}, "bader_charges_e": {"Ga6": 1.74, "Ga10": 1.61, "C98": -0.62, "O105": -1.21, "H106": 0.43}, "gap_eV": {"r²SCAN+rVV10": 2.76, "HSE06-D3(BJ)": 3.62}, "dipole_e_Å": 0.29}, {"state": "the path's end", "is": "a minimum", "energy_eV": -0.76, "lengths_Å": {"H106–C98": 1.09, "O105–H106": 2.39, "Ga10–C98": 2.55, "O105–Ga6": 1.82}, "bonded_neighbours_Å": {"Ga6": "O105 1.82, N8 1.89, N3 1.93, N20 2.05", "Ga10": "N12 1.83, N24 1.89, N7 1.95", "C98": "H106 1.09, H104 1.09, H103 1.11, C99 1.52", "O105": "H107 0.96, Ga6 1.82", "H106": "C98 1.09"}, "bader_charges_e": {"Ga6": 1.75, "Ga10": 1.64, "C98": -0.07, "O105": -1.25, "H106": 0.11}, "gap_eV": {"r²SCAN+rVV10": 2.59, "HSE06-D3(BJ)": 3.44}, "dipole_e_Å": 0.18}, {"state": "the surface after the step", "is": "a minimum", "lengths_Å": {"O105–Ga6": 1.81}, "stiff_vibrations_per_cm": [3475, 3768], "bonded_neighbours_Å": {"Ga6": "O105 1.81, N8 1.89, N3 1.93, N20 2.07", "Ga10": "N12 1.81, N24 1.87, N7 1.93", "O105": "H107 0.96, Ga6 1.81"}, "bader_charges_e": {"Ga6": 1.75, "Ga10": 1.58, "O105": -1.24}, "gap_eV": {"r²SCAN+rVV10": 2.44, "HSE06-D3(BJ)": 3.29}, "band_edges_from_the_vacuum_eV": {"r²SCAN+rVV10": {"highest_filled": -5.92, "lowest_empty": -3.48}, "HSE06-D3(BJ)": {"highest_filled": -6.38, "lowest_empty": -3.1}}, "dipole_e_Å": -0.1}, {"state": "the leaving gas", "is": "a molecule of C₂H₆", "lengths_Å": {"H106–C98": 1.09}, "bonded_neighbours_Å": {"C98": "H103 1.09, H104 1.09, H106 1.09, C99 1.52", "H106": "C98 1.09"}, "bader_charges_e": {"C98": 0.06, "H106": -0.02}, "homo_lumo_gap_eV": {"r²SCAN+rVV10": 8.38, "HSE06-D3(BJ)": 8.78}}]}, "structures": {"about": "Positions in Å of the reacting groups and the atoms that hold them, with the vacuum along +z. The slab is periodic in its plane, so two bonded atoms may be printed a cell apart. The minima and saddles are r²SCAN+rVV10's.", "the path's start": "N3 11.92 1.97 13.65; Ga6 10.17 2.68 13.61; N7 4.61 4.53 13.63; N8 10.06 4.53 13.65; Ga10 6.54 5.26 13.83; N12 6.42 7.14 13.63; N20 9.19 1.97 12.05; N24 7.30 4.56 12.11; C98 7.16 4.67 15.60; C99 6.45 5.46 16.71; H100 6.80 5.17 17.70; H101 6.61 6.54 16.59; H102 5.36 5.29 16.70; H103 6.98 3.60 15.73; H104 8.24 4.83 15.65; O105 9.08 1.68 14.96; H106 8.12 1.81 14.72; H107 9.30 0.73 14.71", "the saddle": "N3 11.93 1.98 13.65; Ga6 10.17 2.69 13.71; N7 4.61 4.53 13.62; N8 10.08 4.57 13.62; Ga10 6.49 5.26 13.70; N12 6.43 7.12 13.67; N20 9.19 1.98 12.10; N24 7.32 4.55 12.09; C98 7.43 4.31 15.34; C99 6.81 4.72 16.66; H100 7.48 4.51 17.50; H101 6.58 5.79 16.70; H102 5.88 4.18 16.85; H103 6.99 3.45 14.79; H104 8.34 4.81 14.98; O105 9.23 2.33 15.31; H106 8.25 3.31 15.46; H107 8.91 1.42 15.36", "the path's end": "N3 11.93 1.99 13.64; Ga6 10.13 2.65 13.79; N7 4.59 4.53 13.62; N8 10.06 4.54 13.66; Ga10 6.38 5.31 13.52; N12 6.42 7.14 13.67; N20 9.19 1.98 12.09; N24 7.32 4.54 12.07; C98 7.38 4.57 15.74; C99 6.27 4.89 16.73; H100 6.69 5.34 17.64; H101 5.55 5.61 16.33; H102 5.74 3.99 17.02; H103 7.04 3.92 14.91; H104 7.91 5.46 15.39; O105 9.24 1.99 15.23; H106 8.16 3.91 16.14; H107 9.35 1.03 15.23"}, "notes_on_the_results": {"doubts": ["This path's product lies 0.8 eV above the lowest that was found in r²SCAN+rVV10, so the rise to it is this path's alone, and the step's may be far lower.", "In its lowest product the fragment is on a neighbouring Ga atom, and the group's own site is bare, so the reaction energy includes any difference between those sites."]}, "run_times": ["relaxations with the learned potential PET-MAD and D3(BJ) (104 atoms): 71 s on 8 vCPUs (AMD EPYC).", "search for the step's paths with the learned potential PET-MAD and D3(BJ), 2 runs (107 atoms): 884 to 2,068 s each on 16 vCPUs (Intel Xeon).", "r²SCAN+rVV10 relaxation in our DFT code, with the learned potential PET-MAD choosing the steps, 10 runs (99 to 107 atoms): 53 to 175 s each on 16 vCPUs (AMD EPYC, Intel Xeon).", "r²SCAN+rVV10 single point in our DFT code, with a search for lower electronic states, 16 runs (99 to 107 atoms): 75 to 318 s each on 16 vCPUs (AMD EPYC, AMD EPYC 9755, Intel Xeon).", "r²SCAN+rVV10 relaxation of a molecule in our DFT code, with the learned potential PET-MAD choosing the steps, 3 runs (3 to 8 atoms): 16 to 53 s each on 8 vCPUs (AMD EPYC, Intel Xeon).", "r²SCAN+rVV10 single point of a molecule in our DFT code, with a search for lower electronic states, 3 runs (3 to 8 atoms): 13 to 64 s each on 8 vCPUs (AMD EPYC, AMD EPYC 9755, Intel Xeon).", "r²SCAN+rVV10 search for saddles and their ends in our DFT code, with the learned potential PET-MAD choosing the steps, 2 runs (107 atoms): 1,257 to 1,307 s each on 16 vCPUs (AMD EPYC, Intel Xeon).", "rev-vdW-DF2 single point of a molecule in our DFT code, with a search for lower electronic states, 3 runs (3 to 8 atoms): 9 to 18 s each on 8 vCPUs (AMD EPYC, AMD EPYC 9755).", "RPBE single point of a molecule in our DFT code, with a search for lower electronic states, 3 runs (3 to 8 atoms): 5 to 79 s each on 8 vCPUs (AMD EPYC, AMD EPYC 9755, Intel Xeon).", "HSE06-D3(BJ) single point of a molecule in our DFT code, with a search for lower electronic states, 3 runs (3 to 8 atoms): 10 to 89 s each on 8 vCPUs (AMD EPYC, AMD EPYC 9755, Intel Xeon).", "ωB97M-V single point of a molecule in our DFT code, with a search for lower electronic states, 3 runs (3 to 8 atoms): 30 to 60 s each on 8 vCPUs (AMD EPYC, AMD EPYC 9755).", "rev-vdW-DF2 single point in our DFT code, with a search for lower electronic states, 2 runs (99 to 104 atoms): 77 to 85 s each on 16 vCPUs (AMD EPYC).", "RPBE single point in our DFT code, with a search for lower electronic states, 2 runs (99 to 104 atoms): 48 to 76 s each on 16 vCPUs (AMD EPYC).", "HSE06-D3(BJ) single point in our DFT code, with a search for lower electronic states (104 atoms): 23 s on one H100.", "ωB97M-V single point in our DFT code, with a search for lower electronic states (104 atoms): 50 s on one H200.", "rev-vdW-DF2 single points on 4 structures in our DFT code, with a search for lower electronic states, 2 runs (107 atoms): 337 to 812 s each on 16 vCPUs (AMD EPYC, AMD EPYC 9755).", "RPBE single points on 4 structures in our DFT code, with a search for lower electronic states, 2 runs (107 atoms): 224 to 455 s each on 16 vCPUs (AMD EPYC, AMD EPYC 9755).", "HSE06-D3(BJ) single points on 4 structures in our DFT code, with a search for lower electronic states (107 atoms): 3,106 s on 16 vCPUs (AMD EPYC).", "ωB97M-V single points on 4 structures in our DFT code, with a search for lower electronic states (107 atoms): 7,925 s on 16 vCPUs (AMD EPYC).", "r²SCAN+rVV10 force constants by finite differences in our DFT code, 10 runs (99 to 107 atoms): 814 to 2,940 s each on 16 vCPUs (AMD EPYC, AMD EPYC 9755, Intel Xeon, Intel Xeon 6975P-C).", "r²SCAN+rVV10 force constants by finite differences in our DFT code, 3 runs (3 to 8 atoms): 33 to 169 s each on 8 vCPUs (AMD EPYC, AMD EPYC 9755).", "HSE06-D3(BJ) single points on 4 structures in our DFT code, with a search for lower electronic states (107 atoms): 100 s on one H100.", "ωB97M-V single points on 4 structures in our DFT code, with a search for lower electronic states (107 atoms): 228 s on one H100.", "search for the lowest product with the learned potential PET-MAD and D3(BJ) (107 atoms): 436 s on 16 vCPUs (AMD EPYC).", "HSE06-D3(BJ) single point in our DFT code, with a search for lower electronic states (99 atoms): 498 s on 16 vCPUs (AMD EPYC).", "ωB97M-V single point in our DFT code, with a search for lower electronic states (99 atoms): 2,077 s on 16 vCPUs (AMD EPYC)."]}